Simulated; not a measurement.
{"formula": "C12H12AuClF6N3P", "space_group": "P-1", "property": "relaxed structure and formation energy", "method": {"name": "r²SCAN+rVV10", "program": "dft", "known_error": "On molecular and organic crystals with hydrogen in our tests, none with a Hubbard U, it put 14 formation energies 0.1 eV per atom below their measured enthalpies, and made volumes 5% too small, on average. Its competing phases and elements may have used any of our builds. Put on one zero, their energies agreed within 0.13 meV per atom in nine of ten, but about one magnetic run in fifty ended in another state."}, "notes": ["The values with spin–orbit coupling rest on a further run, with no atom moved. All the others leave it out.", "The hull is built from a list of measured and predicted phases of these elements, in the same method. Most of those were relaxed by a learned potential and then loosely by DFT, which in a few left the potential's cell as it was.", "In our tests the cohesive energies of 22 transition metals missed by 0.4 eV per atom on average, and a compound carries its elements' errors in proportion.", "The formation energy leaves out zero-point energy, which matters with so much hydrogen.", "The cohesive energy is relative to free atoms, and not to free molecules.", "An organic compound can lie far above the hull and still keep, since its bonds change only over high barriers.", "The groups are judged by their atoms' distances, and leave out bonds to metals.", "A label such as N1 counts that element's sites, in the structure's order.", "Our list of phases has no other structure of this formula, so none was compared.", "In a crystal of molecules, the gap in r²SCAN+rVV10 was typically 35 to 45% narrower than by G₀W₀ in our tests."], "values": {"formation_energy_eV_per_atom": -0.6, "energy_above_hull_meV_per_atom": 240, "cohesive_energy_eV_per_atom": 4.74, "band_gap_eV": 2.16, "gap_is_direct": true, "least_direct_gap_eV": 2.16, "density_g_per_cm3": 2.57, "volume_Å3_per_atom": 10.33, "magnetic_order": "none", "formation_energy_with_spin_orbit_eV_per_atom": -0.602, "band_gap_with_spin_orbit_eV": 2.18, "least_direct_gap_with_spin_orbit_eV": 2.18, "covalent_groups_of_non_metals_per_formula_unit": {"C12H12N3": 1, "PF6": 1}, "dimensions_of_bonding": 0, "is_polar": false, "nearest_neighbours_Å": {"H–C": 1.08, "N–C": 1.34, "P–F": 1.61, "N–Au": 1.98, "Au–Cl": 2.35}, "neighbours": {"N1, N2 and N3": "2 C at 1.34 to 1.46 Å (115 to 122° apart) and 1 Au at 1.98 to 2.03 Å", "H1, H2, H3, H4, H5, H6, H7, H8, H9, H10, H11 and H12": "1 C at 1.08 to 1.10 Å", "Au": "3 N (1 at 1.98, 1 at 2.02 and 1 at 2.03 Å) and 1 Cl at 2.35 Å [AuN₃Cl square, angles 83 to 98°]", "C1 and C2": "2 H at 1.10 Å (108° apart), 1 N at 1.46 Å and 1 C at 1.49 Å (N–C–C 110°)", "C3, C4, C7, C8, C9 and C10": "1 H at 1.08 Å and 2 C at 1.38 to 1.39 Å (C–C–C 119 to 120°)", "C5 and C6": "1 N at 1.36 Å and 2 C at 1.38 to 1.49 Å", "C11 and C12": "1 H at 1.08 Å, 1 N at 1.34 Å and 1 C at 1.38 Å (N–C–C 121°)", "P": "6 F (2 at 1.61 and 4 at 1.62 Å)", "Cl": "1 Au at 2.35 Å", "F1, F2, F3, F4, F5 and F6": "1 P at 1.61 to 1.62 Å"}, "shortest_distances_of_other_pairs_Å": {"Au–Au": 3.44}, "lowest_mixture_of_other_formulas": [{"formula": "C", "share_of_atoms": 0.326}, {"formula": "PNH3F5", "space_group": "P2_1/c", "share_of_atoms": 0.278, "formation_energy_eV_per_atom": -1.989, "structure_is_from": "the Materials Project"}, {"formula": "NH4Cl", "space_group": "P-43m", "share_of_atoms": 0.167, "formation_energy_eV_per_atom": -0.706, "structure_is_from": "the Materials Project"}, {"formula": "NH4F", "space_group": "P-43m", "share_of_atoms": 0.167, "formation_energy_eV_per_atom": -0.962, "structure_is_from": "our own calculations"}, {"formula": "CH4", "space_group": "I-43m", "share_of_atoms": 0.035, "formation_energy_eV_per_atom": -0.258, "structure_is_from": "the Materials Project"}, {"formula": "Au", "share_of_atoms": 0.028}], "energy_above_that_mixture_meV_per_atom": 240}, "structure": {"cell": {"a": 7.003, "b": 9.038, "c": 12.979, "alpha": 105.84, "beta": 99.4, "gamma": 103.82}, "sites": [["N", "2i", 0.0635, 0.2601, 0.4488], ["N", "2i", 0.2287, 0.5159, 0.6293], ["N", "2i", 0.2331, 0.3777, 0.3086], ["H", "2i", 0.0473, 0.9595, 0.6805], ["H", "2i", 0.0512, 0.8592, 0.4475], ["H", "2i", 0.03, 0.2734, 0.7637], ["H", "2i", 0.0734, -0.0014, 0.1365], ["H", "2i", 0.1428, 0.537, 0.9157], ["H", "2i", 0.2142, 0.1722, 0.5656], ["H", "2i", 0.2013, 0.1411, 0.0101], ["H", "2i", 0.2162, 0.0912, 0.3821], ["H", "2i", 0.3082, 0.7869, 0.8772], ["H", "2i", 0.337, 0.4426, 0.0802], ["H", "2i", 0.3519, 0.7638, 0.6869], ["H", "2i", 0.3548, 0.587, 0.2762], ["Au", "2i", 0.2443, 0.4773, 0.47], ["C", "2i", 0.0901, 0.2258, 0.5527], ["C", "2i", 0.0937, 0.1406, 0.3566], ["C", "2i", 0.1047, 0.3836, 0.7503], ["C", "2i", 0.134, 0.1284, 0.1636], ["C", "2i", 0.1388, 0.3775, 0.6474], ["C", "2i", 0.15, 0.2151, 0.2722], ["C", "2i", 0.1661, 0.5306, 0.8343], ["C", "2i", 0.2032, 0.2083, 0.0935], ["C", "2i", 0.2575, 0.6704, 0.8135], ["C", "2i", 0.2811, 0.3754, 0.132], ["C", "2i", 0.2846, 0.6597, 0.709], ["C", "2i", 0.2936, 0.4576, 0.2407], ["P", "2i", 0.4693, 0.8443, 0.1517], ["Cl", "2i", 0.4128, 0.7438, 0.486], ["F", "2i", 0.2491, 0.7254, 0.1431], ["F", "2i", 0.3103, 0.0377, 0.8405], ["F", "2i", 0.3662, 0.9084, 0.059], ["F", "2i", 0.4258, 0.2188, 0.755], ["F", "2i", 0.434, 0.9845, 0.2476], ["F", "2i", 0.4947, 0.2976, 0.9433]], "relaxed_in": "r²SCAN+rVV10", "before_relaxation": {"source": "a measured one from the Crystallography Open Database", "space_group": "P-1", "cell": {"a": 7.113, "b": 9.274, "c": 13.218, "alpha": 108.12, "beta": 97.51, "gamma": 102.76}, "sites": [["N", "2i", 0.0686, 0.2666, 0.4534], ["N", "2i", 0.223, 0.5187, 0.6263], ["N", "2i", 0.2331, 0.3672, 0.3095], ["H", "2i", 0.0204, 0.946, 0.6712], ["H", "2i", 0.0312, 0.8369, 0.4422], ["H", "2i", 0.0528, 0.3162, 0.7707], ["H", "2i", 0.0814, 0.0067, 0.1423], ["H", "2i", 0.1544, 0.564, 0.9047], ["H", "2i", 0.2, 0.1849, 0.561], ["H", "2i", 0.2044, 0.1313, 0.0248], ["H", "2i", 0.2079, 0.1014, 0.3871], ["H", "2i", 0.3, 0.7892, 0.8667], ["H", "2i", 0.3169, 0.4017, 0.0844], ["H", "2i", 0.3352, 0.7551, 0.6872], ["H", "2i", 0.3437, 0.5514, 0.2675], ["Au", "2i", 0.2423, 0.4733, 0.4706], ["C", "2i", 0.0921, 0.2354, 0.5555], ["C", "2i", 0.1015, 0.1426, 0.3609], ["C", "2i", 0.1122, 0.4062, 0.7543], ["C", "2i", 0.1392, 0.1177, 0.1682], ["C", "2i", 0.14, 0.3912, 0.6491], ["C", "2i", 0.1572, 0.2087, 0.2772], ["C", "2i", 0.172, 0.5532, 0.833], ["C", "2i", 0.2074, 0.1923, 0.0979], ["C", "2i", 0.2581, 0.6875, 0.8114], ["C", "2i", 0.2774, 0.3507, 0.1335], ["C", "2i", 0.2798, 0.6659, 0.7054], ["C", "2i", 0.2921, 0.4397, 0.2419], ["P", "2i", 0.4844, 0.8319, 0.1597], ["Cl", "2i", 0.4124, 0.7277, 0.4857], ["F", "2i", 0.2675, 0.7347, 0.1545], ["F", "2i", 0.2996, 0.0712, 0.8356], ["F", "2i", 0.4029, 0.8903, 0.0663], ["F", "2i", 0.4325, 0.2243, 0.7457], ["F", "2i", 0.4543, 0.9815, 0.2491], ["F", "2i", 0.487, 0.3172, 0.9302]]}}, "measured": ["Measured at 150 K: a = 7.113 Å, b = 9.274 Å, c = 13.218 Å, α = 108.12°, β = 97.51° and γ = 102.76° (Inorganic Chemistry, 2007; COD 4307425). The relaxed volume is 5.7% smaller. In the measured cell, the relaxed fractional coordinates put the farthest atom 0.40 Å from its measured place."], "notes_on_the_results": {"notes": ["DFT reaches this structure both by itself and after a learned potential has taken the relaxation's first steps. No distortion of lower symmetry was looked for, except any that an order of spins or orbitals brings, so the crystal may be unstable against one.", "Its volume ends 6% smaller than in the measured structure from which it began. The calculation leaves out thermal and zero-point expansion.", "The strongest bonds, judged by their lengths, form separate AuC₁₂N₃H₁₂Cl and PF₆ groups, and the shortest contact between those is H–F at 2.21 Å. Between atoms other than H it is C–F at 2.94 Å.", "The formation energy is relative to N₂ molecules, H₂ molecules, fcc Au, graphite, black P (measured enthalpies usually start from red P or else from white P, which lies higher), Cl₂ molecules and F₂ molecules.", "The NH₄F in the mixture lies 11 meV per atom below a measured form, which is in space group P6_3mc (COD 2107259).", "No moments survive from a start with parallel spins.", "The band gap is direct, at the zone-boundary point k = (0.5, 0, −0.5). Here k is in the reciprocal axes of the conventional cell."]}, "run_times": {"relaxation_and_ground_state": ["The learned potential PET-MAD, first guess at the structure, which DFT may not use (72 atoms): 29 s on 4 vCPUs (Intel Xeon).", "r²SCAN+rVV10 single point, 3 runs (72 atoms): from 14 s to 45 s (both of those: 18 k-points, spin-polarised) on 16 vCPUs, summing to 75 s.", "r²SCAN+rVV10 relaxation, 4 runs (72 atoms): from 17 s (12 k-points, 7 steps) to 1.8 min (18 k-points, 13 steps) on 16 vCPUs, summing to 3.8 min.", "r²SCAN+rVV10 single point with band energies, 2 runs (72 atoms, 18 k-points): 30 s (bands at 7 k-points) and 57 s (bands at 69 k-points) on 16 vCPUs (Intel Xeon).", "r²SCAN+rVV10+SOC single point with band energies (72 atoms, 12 k-points, bands at 10 k-points): 44 s on 16 vCPUs (Intel Xeon).", "Together these used 2.0 vCPU-hours."]}}